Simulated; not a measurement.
{"formula": "Sc5Ir2", "space_group": "C2/c", "property": "optical response and colour of a metal", "method": {"name": "r²SCAN", "program": "dft", "known_error": "In our tests on 21 metals, its reflectance near 633 nm missed the measured one by 4 percentage points in the median, but by 19 to 28 in copper, TiN and AuAl₂, and in an earlier test by 38 in VN."}, "notes": ["The spectrum is that of independent particles, without local fields or spin–orbit coupling. The free electrons' damping isn't calculated, but taken as 0.1 eV. The transitions between bands are smeared by 0.1 eV, and their lifetimes, which would smooth peaks and dips, are left out.", "A reflectance is a flat surface's at normal incidence, and the colour is that of its mirror reflection in daylight. They and ε are means over polarisations. The film is free-standing and has that mean ε, and the sunlight is AM1.5G. The sphere is far smaller than the wavelength, and a value for a range is a mean over photon energy. The dip is the lowest clear local minimum from 390 to 750 nm, and its place is only rough.", "The lowest plasmon is taken as the first energy at which ε₁ rises through zero with an ε₂ under 2, or under 5 if that zero is sharp. The strongest peak of energy loss can lie far higher. Over 8 eV ε₁ often grazes zero, so the plasmon can be many eV wide, and another zero could have counted. Its energy hasn't been tested against measurement."], "values": {"unscreened_plasma_energy_of_free_electrons_eV": 1.65, "least_unscreened_plasma_energy_over_polarisations_eV": 1.23, "polarisation_of_plasmon_and_onset": "in the direction in which the crystal conducts best", "lowest_plasmon_eV": 12.73, "interband_onset_eV": null, "reflectance_percent": {"450 nm": 39, "550 nm": 47, "633 nm": 50, "650 nm": 50}, "permittivity_at_633_nm": {"ε1": 1.8, "ε2": 18}, "dip_in_reflectance": {"wavelength_nm": 440, "reflectance_percent": 39}, "interband_ε2": {"0.5 eV": 85, "0.75 eV": 45, "1 eV": 26, "1.25 eV": 20, "1.5 eV": 21, "2 eV": 18, "3 eV": 13, "5 eV": 9.4}, "colour_CIELAB": {"L*": 74, "a*": 1, "b*": 7, "C*": 7}, "sunlight_absorbed_by_an_opaque_piece_percent": 48, "daylight_through_a_10_nm_film_percent": 30, "width_of_hyperbolic_range_eV": 0.0, "absorption_of_a_small_sphere_in_water_um2_per_um3": {"400 to 700 nm": 16, "700 to 1350 nm": 6.6}, "mean_interband_ε2_from_800_to_2500_nm": 34}, "structure": {"cell": {"a": 14.464, "b": 6.121, "c": 6.746, "beta": 96.72}, "sites": [["Sc", "4e", 0, 0.0695, 0.25], ["Sc", "8f", 0.0902, 0.3703, 0.921], ["Sc", "8f", 0.2228, 0.0585, 0.3176], ["Ir", "8f", 0.1098, 0.222, 0.5691]], "relaxed_in": "r²SCAN", "starting_structure": "a calculated one from the Alexandria database"}, "ground_state": {"method": "r²SCAN", "program": "dft", "energy_above_hull_meV_per_atom": 37, "magnetic_order": "none"}, "notes_on_the_results": {"notes": ["The free electrons' plasma energy is 1.65 eV (1.9 along b, 1.8 at 18° from c and 1.2 at 12° from a). The plasmon is given for light polarised in the direction in which the crystal conducts best. That polarisation's ε₁ first rises through zero at 1.37 eV, but with an ε₂ of 16 that is too damped to count as a plasmon. The lowest zero that is sharp, or has little loss, is the plasmon at 12.73 eV.", "Up to 8 eV, the mean ε₂ of the transitions between bands has a local peak of 14 at 3.4 eV. For light polarised in the direction in which the crystal conducts best, the ε₂ of the transitions between bands is already over 1 at 0.3 eV, the lowest energy that is looked at, so no onset is given. A clear window, in which it stays under 1 just above the plasmon, is looked for only where the plasmon lies under 5 eV.", "At 633 nm, depending on the polarisation, the reflectance runs from 45 to 54%, a contrast of 9 points.", "The absorption of a small sphere of it in water has no strong, clear peak between 0.5 and 5 eV, but rises to 57 μm² per μm³ by 5 eV. The sphere's plasmon needs ε₁ near −3.5 and a small ε₂.", "From 3.51 eV to 4.20 eV, ε₁ is negative for one polarisation and positive for another, and that is the widest of several such stretches. But to count as hyperbolic it has to be larger in size than ε₂ in both, and no such range is 0.05 eV wide. Within that stretch it comes nearest at 3.71 eV, where ε is −1.2 + 13i at 27° from c and 1.2 + 13i along b."]}, "run_times": {"this_property": ["r²SCAN single point with independent-particle optics (14 atoms, 216 k-points, 108-point k-mesh for the optics, 245 bands, k·p interpolation between the k-points): 73 s on 16 vCPUs (AMD EPYC)."]}}